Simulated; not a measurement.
{"formula": "Mg4CdS5", "space_group": "I-4m2", "property": "second-order optical susceptibility", "method": {"name": "r²SCAN perturbation theory to third order, for the electrons at low frequency with the ions held", "program": "The DFT code, with our own scripts for the figures over directions", "known_error": "In our tests on 17 crystals with gaps over 1.5 eV in r²SCAN, a main entry was typically 15% from the one measured with infrared light and at worst 3 times it, in NaNO₂, and small entries were far rougher."}, "notes": ["The response has local fields but no excitons, and keeps r²SCAN's own gap, which is about 3.3 eV on its k-mesh, though a mesh can miss the band edges.", "d is half of χ⁽²⁾, in Voigt's notation with x, y and z along a, b and c. Symmetry, and Kleinman's at low frequency, gives the entries that aren't listed, and all change sign in the inverted crystal.", "A powder's d is Kurtz and Perry's root mean square over orientations, which ignores phase matching. The largest d is a size, without its sign.", "Miller's ratio is the powder's d over the cube of the mean linear susceptibility.", "The remaining notes are on the crystal's structure and ground state.", "The gap in r²SCAN is typically 20 to 30% too narrow, by our tests."], "structure": {"cell": {"a": 4.037, "c": 28.479}, "sites": [["Mg", "4e", 0, 0, 0.2009], ["Mg", "4e", 0, 0, 0.3974], ["Cd", "2a", 0, 0, 0], ["S", "2c", 0, 0.5, 0.25], ["S", "4f", 0, 0.5, 0.054], ["S", "4f", 0, 0.5, 0.6518]], "relaxed_in": "r²SCAN", "starting_structure": "a calculated one, made by putting other elements into a structure from the Materials Project or the Crystallography Open Database and relaxing it with the learned potential PET-OMat"}, "values": {"powder_d_pm_per_V": 2.76, "largest_d_with_pump_and_harmonic_polarised_alike_pm_per_V": 3.78, "light_polarised_for_that_d": "at θ = 55° from z and φ = 0° from x", "d_pm_per_V": {"d31": -3.27}, "refractive_indices_for_light_polarised": {"across c": 2.016, "along c": 2.008}, "miller_ratio_pm_per_V": 0.097}, "ground_state": {"method": "r²SCAN", "program": "dft", "energy_above_hull_meV_per_atom": 27, "magnetic_order": "none"}, "notes_on_the_results": {"notes": ["The remaining notes are on the crystal's structure and ground state.", "Another structure of this formula, one from Alexandria in space group P3m1, lies 6 meV per atom below the crystal."]}, "run_times": {"this_property": ["r²SCAN DFPT Raman tensors and χ⁽²⁾ with their ground state (10 atoms, 4×4×4 k-mesh, 6×6×6 k-mesh for the density and further k-points of its own for the field's response): 79 s on 16 vCPUs (AMD EPYC)."]}}